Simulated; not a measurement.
{"formula": "Ba2(C2HO4)2(C2O4)·2H2O", "space_group": "P2_1/c", "property": "effective masses", "method": {"name": "r²SCAN+rVV10 without spin–orbit coupling or phonons, as the bare bands' conductivity masses, averaged over each edge's carriers at 300 K", "program": "The DFT code and BoltzTraP2 26.3.1"}, "notes": ["A carrier's mass is the harmonic mean over directions.", "The distance to the next band is the least at one k-point, among the states within 0.1 eV of the edge.", "Values are capped at 50 mₑ. A heavier mass is only rough, and the interpolation's noise can make it far too light.", "Coordinates of k are in the reciprocal axes of the conventional cell.", "The remaining notes are on the crystal's structure and ground state.", "The gap in r²SCAN+rVV10 is typically 20 to 30% too narrow, by our tests."], "caution": "Some of these results are doubtful; see the notes after them.", "structure": {"cell": {"a": 5.659, "b": 18.056, "c": 8.054, "beta": 126.64}, "sites": [["Ba", "4e", 0.1573, 0.0855, 0.3844], ["H", "4e", 0.1304, 0.6025, 0.8373], ["H", "4e", 0.2289, 0.5663, 0.7068], ["H", "4e", 0.3104, 0.7466, 0.8363], ["C", "4e", 0.1075, 0.2336, 0.667], ["C", "4e", 0.3687, 0.2299, 0.1829], ["C", "4e", 0.4833, 0.5158, 0.5828], ["O", "4e", 0.0705, 0.166, 0.6324], ["O", "4e", 0.0425, 0.7232, 0.3066], ["O", "4e", 0.2592, 0.5548, 0.5162], ["O", "4e", 0.2478, 0.5626, 0.8373], ["O", "4e", 0.3208, 0.0001, 0.7312], ["O", "4e", 0.433, 0.165, 0.2292], ["O", "4e", 0.5066, 0.2233, 0.6438]], "relaxed_in": "r²SCAN+rVV10", "starting_structure": "a calculated one from the Materials Project"}, "values": {"electron_mass_mₑ": 3.8, "electron_masses_by_direction_mₑ": {"at 8° from [10−1]": 1.7, "at 16° from [101]": 5.4, "along b": "over 50"}, "electron_density_of_states_mass_mₑ": 5.3, "effective_density_of_conduction_states_at_300_K_per_cm3": 3.1e+20, "conduction_bottom_at": "Γ", "distance_to_the_next_conduction_band_eV": 0.0, "hole_mass_mₑ": 11, "hole_masses_by_direction_mₑ": {"at 14° from c": 4.5, "at 14° from the normal to the bc plane": 18, "along b": "over 50"}, "hole_density_of_states_mass_mₑ": 14, "effective_density_of_valence_states_at_300_K_per_cm3": 1.3e+21, "valence_top_at": "zone-boundary point k = (0, 0.5, 0.5)", "distance_to_the_next_valence_band_eV": 0.0}, "ground_state": {"method": "r²SCAN+rVV10", "program": "dft", "energy_above_hull_meV_per_atom": 54, "magnetic_order": "none"}, "notes_on_the_results": {"notes": ["Electrons, whose edge lies at Γ: 1.66 mₑ at 8° from [10−1], 5.37 at 16° from [101] and 400 along b, with a harmonic mean of 3.80. Their density-of-states mass, with all bands and valleys, is 5.31 mₑ. At the edge's own wavevector, the next band lies 0.01 eV higher. Among the states within 0.1 eV of the edge, that vertical distance falls to zero.", "Holes, whose edge lies at the zone-boundary point k = (0, 0.5, 0.5): 4.47 mₑ at 14° from c, 18.0 at 14° from the normal to the bc plane and 660 along b, with a harmonic mean of 10.7. Their density-of-states mass, with all bands and valleys, is 13.8 mₑ. Two bands meet at the edge, to within 5 meV.", "HSE06 puts the valence top at zone-boundary point k = (0.5, 0, −0.5), so the holes' masses may differ from these."], "on_the_method": {"known_error": "We have no test on bands as narrow as its electrons' and holes', whose masses depend strongly on the functional, and whose real carriers often hop as small polarons."}}, "run_times": {"this_property": ["r²SCAN+rVV10 single point with band energies, 6 runs (56 atoms, 16 k-points): from 11 s (bands at 1 k-point) to 2.0 min (bands at 320 k-points) on 16 vCPUs (AMD EPYC), summing to 5.5 min.", "BoltzTraP2, band interpolation and Boltzmann transport (56 atoms, 10 bands, 290 irreducible k-points): 4 s on 4 vCPUs (AMD EPYC).", "Together these used 89 vCPU-minutes."]}}